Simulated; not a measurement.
{"formula": "RbNpTaO6", "space_group": "Imma", "property": "magnetic ground state among collinear orders", "method": {"name": "r²SCAN", "program": "dft", "known_error": "On compounds of Ce, Yb and the actinides in our tests, it told rightly whether a magnet has a net moment or is an antiferromagnet in 29 of 41, and gave moments to 30 of 43 that have no magnetic order."}, "notes": ["The moments are spins alone, and a site's is that within a sphere whose radius is about 0.4 of its atom's shortest bond.", "A label such as O3 counts that element's sites, in the structure's order.", "The values with spin–orbit coupling rest on a further run, with no atom moved and the spins started along c. All the others leave it out. A small change in an actinide's spin doesn't show that the coupling matters little.", "A partly filled 5f shell has several states in r²SCAN, and a calculation can end in one that is up to 0.1 eV per atom above the lowest, with another gap and another ranking of the magnetic orders.", "The moments on neptunium are the spins alone, without the orbital moment, which opposes the spin and is usually as large or larger. The real moments on neptunium, and their order, may be quite different, or they may vanish.", "r²SCAN puts the filled 5f levels of neptunium too high and the empty ones too low, so the real gap may be much wider than r²SCAN's, as it was by 1.5 to 2 eV in our tests of three dioxides.", "With spin–orbit coupling a gap in r²SCAN is usually too narrow, so it needn't be nearer the real one than the gap without."], "caution": "Some of these results are doubtful; see the notes after them.", "structure": {"cell": {"a": 7.413, "b": 7.768, "c": 10.662}, "sites": [["Rb", "4e", 0, 0.25, 0.6071], ["Np", "4a", 0, 0, 0], ["Ta", "4c", 0.25, 0.25, 0.25], ["O", "4e", 0, 0.25, 0.3069], ["O", "4e", 0, 0.25, 0.9255], ["O", "16j", 0.1958, 0.0669, 0.1248]], "relaxed_in": "r²SCAN", "starting_structure": "a calculated one from the Alexandria database"}, "values": {"magnetic_order": "antiferromagnetic", "kind_of_order_is_decided_in_this_method": true, "net_moment_μB_per_formula_unit": 0.0, "site_moments_μB": {"Np": [1.02, -1.02], "O3": [0.04, -0.04]}, "with_spin_orbit": {"sizes_of_spin_moments_μB": {"Np": 0.94}}, "without_it_on_the_same_k_points": {"sizes_of_spin_moments_μB": {"Np": 1.02}}, "list_of_orders": [{"order": "the ground state's order (spins opposed in all of the Np–Np pairs at 3.88 Å, none at 6.49 Å and none at 7.41 Å)", "energy_meV_per_magnetic_atom": -6.0}, {"order": "spins opposed in all of the Np–Np pairs at 3.88 Å, half at 6.49 Å and all at 7.41 Å", "energy_meV_per_magnetic_atom": -5.5}, {"order": "spins opposed in all of the Np–Np pairs at 3.88 Å, all at 6.49 Å and none at 7.41 Å", "energy_meV_per_magnetic_atom": -5.0}, {"order": "spins opposed in half of the Np–Np pairs at 3.88 Å, half at 6.49 Å and all at 7.41 Å", "energy_meV_per_magnetic_atom": -3.0}, {"order": "parallel spins", "energy_meV_per_magnetic_atom": 0}]}, "ground_state": {"method": "r²SCAN", "program": "dft", "energy_above_hull_meV_per_atom": 24}, "notes_on_the_results": {"notes": ["By their coarse meshes of k-points, the list's energies can be several meV off.", "Spins are opposed in all of the Np–Np pairs at 3.88 Å. The spins form alternating (010) layers, 3.9 Å apart.", "This is the lowest state found from nine collinear starts. The list's distances and energies, per Np, are from rougher runs with fewer k-points, on the structure relaxed from parallel spins. With the full k-points, and relaxed only where that promised a gain, this state lies 6.0 meV per Np below parallel spins. Relaxing this order promised next to no gain, so its structure is the one to which the parallel start relaxed. The list leaves out further states, from −2.9 up.", "The ground state's band edges weren't searched for again with spin–orbit coupling, so its gap with that may be too wide."]}}